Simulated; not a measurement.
{"material": "amorphous Hf₀.₉Zn₀.₁O₁.₃₈N₀.₃₅ on GaN", "family": "amorphous insulators on GaN and silicon carbide", "design": {"channel": "GaN", "host": "Hf", "guest": "Zn", "share": 0.1, "nitrogen": 0.2}, "what": "one periodic stack of amorphous Hf₀.₉Zn₀.₁O₁.₃₈N₀.₃₅ and GaN(0001), with two interfaces", "formula": "Ga120Hf36Zn4H18N136O61", "method": "Quenched from the melt with the learned potential PET-MAD, and partly relaxed in r²SCAN with the channel's inner planes held. The barriers use this stack's line-up, HSE06 edges for the channel, and dielectric-dependent PBE0 edges for the vibrating glass. The channel is two mirrored halves, whose backs are capped with hydrogen and face each other across a gap.", "check_against_measurements": {"summary": "Barriers for holes were compared with 18 photoemission values from three groups, mostly of simple oxides on GaN. A change of insulator within one group's values was 0.63 eV off, against 1.03 eV for predicting no change, but among the metal oxides alone it was hardly better than predicting no change. Barriers for electrons failed the same check (1.6 eV off, no better than no change), and oxynitrides, the interface's own dipole and the other properties are unchecked.", "properties": {"barrier for holes": {"bar": "missed, with an error in a change of 0.63 eV, where 0.5 was allowed and predicting no change gives 1.03", "least_change_taken_as_resolved": "0.65 eV"}}, "failed": {"barrier for electrons": "an error in a change of 1.63 eV, against a bar of 0.50 and 1.60 for predicting no change"}}, "known_limit": "Against 12 measured cases on GaN and SiC, ten of this method's conduction edges were within about 0.8 eV, as often high as low. MgO's was about 3 eV too low, and that of an oxide of Al and Ti 1.5 eV too high. So a change in the barrier for electrons between insulators was no better than predicting none.", "caveats": ["By our own rule, a cell is partly crystallised if its cations' strongest Bragg peak is over half a perfect crystal's. Glassy ones have 0.15 to 0.4 of it, and some lie between.", "The hybrid's gaps of these glasses can miss those of real films by about 2 eV either way. Silica's is 9.9 eV against a measured 8.9 (Afanas'ev and Stesmans, 2000), and MgO's barriers on GaN are 2.3 eV for holes and 0.1 for electrons, against a measured 1.2 and 2.8 (Supardan and colleagues, 2019)."], "against_photoemission": "This very pair wasn't compared. In the check's HfO₂ on GaN, the barrier for holes is 0.31 eV above the median of 2 series of measurements (whose values span 1.3 eV). Nitrogen moves the valence edge, and this design may miss by another amount.", "quench_ps": 13.8, "partly_crystallised": false, "strongest_bragg_peak_of_the_cations": 0.483, "barriers_ev": {"electrons": 1.36, "holes": 0.193}, "r2scan_gap_at_one_k_point_ev": 2.035, "largest_force_left_ev_angstrom": 0.054, "structure_from_learned_potential": {"lattice_angstrom": [[9.567, 5.524, 0.0], [-9.567, 5.524, 0.0], [0.0, 0.0, 44.69]], "sites_fractional": [["Ga", 0.0034, 0.5051, 0.6279], ["Ga", 0.1729, 0.8384, 0.6286], ["Ga", 0.0023, 0.0033, 0.6286], ["Ga", 0.1644, 0.3351, 0.6298], ["Ga", 0.3389, 0.6697, 0.6257], ["Ga", 0.3374, 0.1678, 0.6277], ["Ga", 0.5004, 0.5015, 0.6271], ["Ga", 0.6716, 0.838, 0.6258], ["Ga", 0.5058, 0.0073, 0.6296], ["Ga", 0.6709, 0.3372, 0.6297], ["Ga", 0.8356, 0.6696, 0.6277], ["Ga", 0.8344, 0.1732, 0.6255], ["N", 0.1703, 0.6719, 0.6135], ["N", 0.337, 0.0022, 0.614], ["N", 0.1691, 0.1683, 0.6143], ["N", 0.3318, 0.4992, 0.6131], ["N", 0.5048, 0.8399, 0.6132], ["N", 0.5034, 0.3347, 0.6138], ["N", 0.6699, 0.6685, 0.613], ["N", 0.8388, 0.0057, 0.6133], ["N", 0.6675, 0.171, 0.6127], ["N", 0.8366, 0.505, 0.6137], ["N", 0.0039, 0.8368, 0.6151], ["N", 0.0033, 0.3397, 0.6133], ["Ga", 0.1667, 0.6673, 0.5697], ["Ga", 0.3341, 0.0002, 0.57], ["Ga", 0.1671, 0.1672, 0.5702], ["Ga", 0.3327, 0.4992, 0.5696], ["Ga", 0.5007, 0.8349, 0.5696], ["Ga", 0.5009, 0.3332, 0.57], ["Ga", 0.667, 0.6664, 0.5694], ["Ga", 0.8345, 0.0009, 0.5694], ["Ga", 0.6661, 0.1672, 0.5696], ["Ga", 0.8334, 0.5001, 0.57], ["Ga", 0.0007, 0.8339, 0.5702], ["Ga", 0.0013, 0.3348, 0.5697], ["N", 0.0, 0.5, 0.5554], ["N", 0.1667, 0.8333, 0.5554], ["N", 0.0, 0.0, 0.5554], ["N", 0.1667, 0.3333, 0.5554], ["N", 0.3333, 0.6667, 0.5554], ["N", 0.3333, 0.1667, 0.5554], ["N", 0.5, 0.5, 0.5554], ["N", 0.6667, 0.8333, 0.5554], ["N", 0.5, 0.0, 0.5554], ["N", 0.6667, 0.3333, 0.5554], ["N", 0.8333, 0.6667, 0.5554], ["N", 0.8333, 0.1667, 0.5554], ["Ga", 0.0, 0.5, 0.5116], ["Ga", 0.1667, 0.8333, 0.5116], ["Ga", 0.0, 0.0, 0.5116], ["Ga", 0.1667, 0.3333, 0.5116], ["Ga", 0.3333, 0.6667, 0.5116], ["Ga", 0.3333, 0.1667, 0.5116], ["Ga", 0.5, 0.5, 0.5116], ["Ga", 0.6667, 0.8333, 0.5116], ["Ga", 0.5, 0.0, 0.5116], ["Ga", 0.6667, 0.3333, 0.5116], ["Ga", 0.8333, 0.6667, 0.5116], ["Ga", 0.8333, 0.1667, 0.5116], ["N", 0.1667, 0.6667, 0.4973], ["N", 0.3333, 1.0, 0.4973], ["N", 0.1667, 0.1667, 0.4973], ["N", 0.3333, 0.5, 0.4973], ["N", 0.5, 0.8333, 0.4973], ["N", 0.5, 0.3333, 0.4973], ["N", 0.6667, 0.6667, 0.4973], ["N", 0.8333, 1.0, 0.4973], ["N", 0.6667, 0.1667, 0.4973], ["N", 0.8333, 0.5, 0.4973], ["N", 0.0, 0.8333, 0.4973], ["N", 1.0, 0.3333, 0.4973], ["Ga", 0.1667, 0.6667, 0.4535], ["Ga", 0.3333, 1.0, 0.4535], ["Ga", 0.1667, 0.1667, 0.4535], ["Ga", 0.3333, 0.5, 0.4535], ["Ga", 0.5, 0.8333, 0.4535], ["Ga", 0.5, 0.3333, 0.4535], ["Ga", 0.6667, 0.6667, 0.4535], ["Ga", 0.8333, 1.0, 0.4535], ["Ga", 0.6667, 0.1667, 0.4535], ["Ga", 0.8333, 0.5, 0.4535], ["Ga", 0.0, 0.8333, 0.4535], ["Ga", 1.0, 0.3333, 0.4535], ["N", 0.0, 0.5, 0.4392], ["N", 0.1667, 0.8333, 0.4392], ["N", 0.0, 0.0, 0.4392], ["N", 0.1667, 0.3333, 0.4392], ["N", 0.3333, 0.6667, 0.4392], ["N", 0.3333, 0.1667, 0.4392], ["N", 0.5, 0.5, 0.4392], ["N", 0.6667, 0.8333, 0.4392], ["N", 0.5, 0.0, 0.4392], ["N", 0.6667, 0.3333, 0.4392], ["N", 0.8333, 0.6667, 0.4392], ["N", 0.8333, 0.1667, 0.4392], ["Ga", 0.0, 0.5, 0.3954], ["Ga", 0.1667, 0.8333, 0.3954], ["Ga", 0.0, 0.0, 0.3954], ["Ga", 0.1667, 0.3333, 0.3954], ["Ga", 0.3333, 0.6667, 0.3954], ["Ga", 0.3333, 0.1667, 0.3954], ["Ga", 0.5, 0.5, 0.3954], ["Ga", 0.6667, 0.8333, 0.3954], ["Ga", 0.5, 0.0, 0.3954], ["Ga", 0.6667, 0.3333, 0.3954], ["Ga", 0.8333, 0.6667, 0.3954], ["Ga", 0.8333, 0.1667, 0.3954], ["N", 0.1667, 0.6667, 0.381], ["N", 0.3333, 1.0, 0.381], ["N", 0.1667, 0.1667, 0.381], ["N", 0.3333, 0.5, 0.381], ["N", 0.5, 0.8333, 0.381], ["N", 0.5, 0.3333, 0.381], ["N", 0.6667, 0.6667, 0.381], ["N", 0.8333, 1.0, 0.381], ["N", 0.6667, 0.1667, 0.381], ["N", 0.8333, 0.5, 0.381], ["N", 0.0, 0.8333, 0.381], ["N", 1.0, 0.3333, 0.381], ["H", 0.3333, 1.0, 0.3582], ["H", 0.1667, 0.1667, 0.3582], ["H", 0.3333, 0.5, 0.3582], ["H", 0.5, 0.8333, 0.3582], ["H", 0.6667, 0.6667, 0.3582], ["H", 0.6667, 0.1667, 0.3582], ["H", 0.8333, 0.5, 0.3582], ["H", 0.0, 0.8333, 0.3582], ["H", 1.0, 0.3333, 0.3582], ["Ga", 0.9985, 0.4964, 0.0016], ["Ga", 0.1651, 0.8287, 0.002], ["Ga", 0.0026, 0.0003, 0.0007], ["Ga", 0.1686, 0.3332, 0.0012], ["Ga", 0.3328, 0.6634, 0.0004], ["Ga", 0.3302, 0.1581, 0.9989], ["Ga", 0.499, 0.4977, 0.9998], ["Ga", 0.6658, 0.8338, 0.0019], ["Ga", 0.5009, 0.9979, 0.0003], ["Ga", 0.6656, 0.3321, 0.9991], ["Ga", 0.8292, 0.6629, 0.9998], ["Ga", 0.8356, 0.1672, 0.9987], ["N", 0.1644, 0.6609, 0.0158], ["N", 0.3344, 0.9968, 0.0149], ["N", 0.169, 0.165, 0.0142], ["N", 0.3351, 0.4975, 0.0152], ["N", 0.4988, 0.8319, 0.0147], ["N", 0.4976, 0.3287, 0.0128], ["N", 0.6636, 0.6647, 0.0145], ["N", 0.8356, 0.0021, 0.0143], ["N", 0.6693, 0.1682, 0.0136], ["N", 0.8307, 0.4975, 0.0137], ["N", 0.9954, 0.83, 0.0145], ["N", 0.9998, 0.3307, 0.0144], ["Ga", 0.1667, 0.6658, 0.0587], ["Ga", 0.3339, 1.0, 0.0583], ["Ga", 0.1675, 0.1664, 0.0581], ["Ga", 0.3339, 0.5, 0.0584], ["Ga", 0.4995, 0.8332, 0.0584], ["Ga", 0.4995, 0.3325, 0.0575], ["Ga", 0.6661, 0.6662, 0.0582], ["Ga", 0.8341, 0.001, 0.0581], ["Ga", 0.6675, 0.1671, 0.0577], ["Ga", 0.8328, 0.4998, 0.058], ["Ga", 0.9991, 0.8328, 0.0582], ["Ga", 0.9998, 0.3327, 0.0582], ["N", 0.0, 0.5, 0.0724], ["N", 0.1667, 0.8333, 0.0724], ["N", 0.0, 0.0, 0.0724], ["N", 0.1667, 0.3333, 0.0724], ["N", 0.3333, 0.6667, 0.0724], ["N", 0.3333, 0.1667, 0.0724], ["N", 0.5, 0.5, 0.0724], ["N", 0.6667, 0.8333, 0.0724], ["N", 0.5, 0.0, 0.0724], ["N", 0.6667, 0.3333, 0.0724], ["N", 0.8333, 0.6667, 0.0724], ["N", 0.8333, 0.1667, 0.0724], ["Ga", 0.0, 0.5, 0.1162], ["Ga", 0.1667, 0.8333, 0.1162], ["Ga", 0.0, 0.0, 0.1162], ["Ga", 0.1667, 0.3333, 0.1162], ["Ga", 0.3333, 0.6667, 0.1162], ["Ga", 0.3333, 0.1667, 0.1162], ["Ga", 0.5, 0.5, 0.1162], ["Ga", 0.6667, 0.8333, 0.1162], ["Ga", 0.5, 0.0, 0.1162], ["Ga", 0.6667, 0.3333, 0.1162], ["Ga", 0.8333, 0.6667, 0.1162], ["Ga", 0.8333, 0.1667, 0.1162], ["N", 0.1667, 0.6667, 0.1306], ["N", 0.3333, 1.0, 0.1306], ["N", 0.1667, 0.1667, 0.1306], ["N", 0.3333, 0.5, 0.1306], ["N", 0.5, 0.8333, 0.1306], ["N", 0.5, 0.3333, 0.1306], ["N", 0.6667, 0.6667, 0.1306], ["N", 0.8333, 1.0, 0.1306], ["N", 0.6667, 0.1667, 0.1306], ["N", 0.8333, 0.5, 0.1306], ["N", 0.0, 0.8333, 0.1306], ["N", 1.0, 0.3333, 0.1306], ["Ga", 0.1667, 0.6667, 0.1743], ["Ga", 0.3333, 1.0, 0.1743], ["Ga", 0.1667, 0.1667, 0.1743], ["Ga", 0.3333, 0.5, 0.1743], ["Ga", 0.5, 0.8333, 0.1743], ["Ga", 0.5, 0.3333, 0.1743], ["Ga", 0.6667, 0.6667, 0.1743], ["Ga", 0.8333, 1.0, 0.1743], ["Ga", 0.6667, 0.1667, 0.1743], ["Ga", 0.8333, 0.5, 0.1743], ["Ga", 0.0, 0.8333, 0.1743], ["Ga", 1.0, 0.3333, 0.1743], ["N", 0.0, 0.5, 0.1887], ["N", 0.1667, 0.8333, 0.1887], ["N", 0.0, 0.0, 0.1887], ["N", 0.1667, 0.3333, 0.1887], ["N", 0.3333, 0.6667, 0.1887], ["N", 0.3333, 0.1667, 0.1887], ["N", 0.5, 0.5, 0.1887], ["N", 0.6667, 0.8333, 0.1887], ["N", 0.5, 0.0, 0.1887], ["N", 0.6667, 0.3333, 0.1887], ["N", 0.8333, 0.6667, 0.1887], ["N", 0.8333, 0.1667, 0.1887], ["Ga", 0.0, 0.5, 0.2325], ["Ga", 0.1667, 0.8333, 0.2325], ["Ga", 0.0, 0.0, 0.2325], ["Ga", 0.1667, 0.3333, 0.2325], ["Ga", 0.3333, 0.6667, 0.2325], ["Ga", 0.3333, 0.1667, 0.2325], ["Ga", 0.5, 0.5, 0.2325], ["Ga", 0.6667, 0.8333, 0.2325], ["Ga", 0.5, 0.0, 0.2325], ["Ga", 0.6667, 0.3333, 0.2325], ["Ga", 0.8333, 0.6667, 0.2325], ["Ga", 0.8333, 0.1667, 0.2325], ["N", 0.1667, 0.6667, 0.2468], ["N", 0.3333, 1.0, 0.2468], ["N", 0.1667, 0.1667, 0.2468], ["N", 0.3333, 0.5, 0.2468], ["N", 0.5, 0.8333, 0.2468], ["N", 0.5, 0.3333, 0.2468], ["N", 0.6667, 0.6667, 0.2468], ["N", 0.8333, 1.0, 0.2468], ["N", 0.6667, 0.1667, 0.2468], ["N", 0.8333, 0.5, 0.2468], ["N", 0.0, 0.8333, 0.2468], ["N", 1.0, 0.3333, 0.2468], ["H", 0.3333, 1.0, 0.2696], ["H", 0.1667, 0.1667, 0.2696], ["H", 0.3333, 0.5, 0.2696], ["H", 0.5, 0.8333, 0.2696], ["H", 0.6667, 0.6667, 0.2696], ["H", 0.6667, 0.1667, 0.2696], ["H", 0.8333, 0.5, 0.2696], ["H", 0.0, 0.8333, 0.2696], ["H", 1.0, 0.3333, 0.2696], ["Hf", 0.7724, 0.908, 0.8143], ["O", 0.1943, 0.1029, 0.8526], ["O", 0.1509, 0.7586, 0.9033], ["N", 0.4933, 0.5016, 0.6692], ["Hf", 0.9636, 0.4357, 0.8174], ["Hf", 0.8435, 0.5075, 0.6948], ["O", 0.1735, 0.3322, 0.9599], ["O", 0.2644, 0.609, 0.9014], ["Hf", 0.9849, 0.7282, 0.8107], ["N", 0.515, 0.0202, 0.6725], ["N", 0.9602, 0.311, 0.8998], ["O", 0.0008, 0.7973, 0.8527], ["O", 0.37, 0.5436, 0.7796], ["N", 0.867, 0.8355, 0.733], ["Hf", 0.8377, 0.8358, 0.9374], ["O", 0.5314, 0.8538, 0.9013], ["O", 0.8354, 0.6782, 0.6721], ["O", 0.3722, 0.3805, 0.7302], ["N", 0.2412, 0.2252, 0.786], ["Hf", 0.6733, 0.9935, 0.9303], ["O", 0.8136, 0.4997, 0.9069], ["O", 0.9856, 0.4856, 0.9584], ["O", 0.0332, 0.6823, 0.7172], ["O", 0.1452, 0.0971, 0.9054], ["O", 0.8739, 0.3966, 0.7279], ["O", 0.629, 0.782, 0.7746], ["N", 0.1744, 0.0056, 0.7251], ["Hf", 0.9708, 0.1508, 0.6923], ["N", 0.707, 0.3494, 0.6711], ["Hf", 0.8781, 0.2068, 0.7612], ["Hf", 0.1737, 0.9426, 0.9284], ["O", 0.0641, 0.5588, 0.8561], ["O", 0.3448, 0.6866, 0.667], ["N", 0.3188, 0.6441, 0.9591], ["Hf", 0.3224, 0.2814, 0.8788], ["O", 0.8311, 0.768, 0.801], ["O", 0.8359, 0.1798, 0.667], ["Hf", 0.0368, 0.1902, 0.9276], ["O", 0.741, 0.2717, 0.8488], ["N", 0.208, 0.3414, 0.904], ["O", 0.0928, 0.6323, 0.797], ["O", 0.6611, 0.336, 0.9554], ["O", 0.3521, 0.8478, 0.7184], ["Hf", 0.202, 0.6839, 0.6935], ["Hf", 0.3347, 0.4974, 0.9338], ["Hf", 0.7448, 0.6648, 0.7617], ["O", 0.6733, 0.1633, 0.9096], ["N", 0.0585, 0.2013, 0.7348], ["Hf", 0.6498, 0.3225, 0.8161], ["O", 0.5459, 0.734, 0.7185], ["O", 0.5588, 0.6138, 0.8336], ["O", 0.8316, 0.5187, 0.8234], ["N", 0.8518, 0.0153, 0.907], ["O", 0.0191, 0.5419, 0.6694], ["O", 0.6951, 0.6988, 0.909], ["Hf", 0.5717, 0.7083, 0.8726], ["O", 0.123, 0.9348, 0.7945], ["Hf", 0.21, 0.3624, 0.759], ["Hf", 0.0143, 0.8588, 0.7015], ["Hf", 0.3504, 0.0242, 0.7023], ["N", 0.7721, 0.0937, 0.7233], ["Hf", 0.1421, 0.4373, 0.8728], ["O", 0.3236, 0.9262, 0.8464], ["O", 0.9886, 0.9937, 0.672], ["O", 0.7807, 0.2882, 0.7899], ["O", 0.218, 0.583, 0.733], ["O", 0.4718, 0.5158, 0.8968], ["O", 0.4085, 0.8435, 0.7809], ["O", 0.765, 0.8238, 0.8582], ["N", 0.1539, 0.8112, 0.9611], ["Hf", 0.425, 0.7159, 0.7542], ["Hf", 0.3305, 0.3319, 0.6875], ["O", 0.9229, 0.0593, 0.8437], ["Hf", 0.9846, 0.9585, 0.8718], ["Hf", 0.6449, 0.6608, 0.6909], ["Hf", 0.4981, 0.157, 0.9329], ["O", 0.6894, 0.864, 0.9605], ["O", 0.0105, 0.0063, 0.9583], ["Hf", 0.2876, 0.103, 0.8148], ["O", 0.585, 0.4423, 0.7834], ["N", 0.8876, 0.0444, 0.7808], ["Hf", 0.6783, 0.1761, 0.695], ["O", 0.9773, 0.8366, 0.9092], ["O", 0.3281, 0.1196, 0.9573], ["Zn", 0.5209, 0.8532, 0.6846], ["O", 0.4895, 0.3028, 0.9063], ["O", 0.6732, 0.8282, 0.667], ["N", 0.0499, 0.3936, 0.7769], ["O", 0.4572, 0.3043, 0.837], ["Hf", 0.4686, 0.9306, 0.8195], ["O", 0.4925, 0.4882, 0.9572], ["O", 0.4819, 0.1193, 0.8056], ["Hf", 0.0316, 0.5527, 0.7539], ["Hf", 0.6368, 0.5058, 0.9245], ["Zn", 0.5295, 0.348, 0.7428], ["Hf", 0.4271, 0.4506, 0.8129], ["Hf", 0.8296, 0.1628, 0.8645], ["O", 0.1842, 0.8512, 0.6722], ["Hf", 0.8394, 0.3481, 0.928], ["O", 0.5379, 0.0228, 0.9592], ["O", 0.5194, 0.1858, 0.7228], ["O", 0.2855, 0.4054, 0.8476], ["Zn", 0.9643, 0.6392, 0.8799], ["O", 0.6871, 0.5378, 0.7227], ["O", 0.4323, 0.7632, 0.8494], ["Hf", 0.0679, 0.0417, 0.7611], ["O", 0.849, 0.181, 0.9561], ["O", 0.3633, 0.9942, 0.9077], ["N", 0.1486, 0.3097, 0.6723], ["O", 0.3402, 0.166, 0.6706], ["Hf", 0.1579, 0.6521, 0.9408], ["O", 0.6679, 0.0036, 0.8323], ["O", 0.7895, 0.6533, 0.9587], ["Hf", 0.3405, 0.8204, 0.8824], ["O", 0.8966, 0.623, 0.7676], ["O", 0.9989, 0.3053, 0.8413], ["Zn", 0.7559, 0.9276, 0.7426]]}, "structure_after_r2scan": {"lattice_angstrom": [[9.567, 5.524, 0.0], [-9.567, 5.524, 0.0], [0.0, 0.0, 44.69]], "sites_fractional": [["Ga", 0.0012, 0.5036, 0.628], ["Ga", 0.1702, 0.8365, 0.6289], ["Ga", 0.0004, 0.0016, 0.6286], ["Ga", 0.1629, 0.3334, 0.6296], ["Ga", 0.336, 0.6676, 0.6256], ["Ga", 0.3354, 0.1661, 0.6279], ["Ga", 0.4993, 0.5003, 0.6277], ["Ga", 0.6694, 0.8356, 0.6257], ["Ga", 0.5027, 0.0041, 0.6296], ["Ga", 0.669, 0.3345, 0.6297], ["Ga", 0.8331, 0.6672, 0.6278], ["Ga", 0.8324, 0.1709, 0.6256], ["N", 0.168, 0.6706, 0.6135], ["N", 0.3345, 0.0004, 0.614], ["N", 0.1674, 0.1664, 0.6142], ["N", 0.3307, 0.4981, 0.6131], ["N", 0.5026, 0.8375, 0.6131], ["N", 0.5016, 0.333, 0.6139], ["N", 0.6683, 0.6668, 0.6129], ["N", 0.8371, 0.0037, 0.6132], ["N", 0.6655, 0.1683, 0.6128], ["N", 0.8348, 0.5031, 0.6137], ["N", 0.0017, 0.835, 0.6151], ["N", 0.0013, 0.3381, 0.6134], ["Ga", 0.1664, 0.6673, 0.5699], ["Ga", 0.3339, 0.0001, 0.5702], ["Ga", 0.167, 0.1669, 0.5703], ["Ga", 0.3326, 0.4991, 0.5698], ["Ga", 0.5004, 0.8348, 0.5697], ["Ga", 0.5007, 0.3331, 0.5703], ["Ga", 0.6668, 0.666, 0.5695], ["Ga", 0.8343, 0.0007, 0.5695], ["Ga", 0.6658, 0.1669, 0.5697], ["Ga", 0.8332, 0.4999, 0.5701], ["Ga", 0.0004, 0.8336, 0.5704], ["Ga", 0.0011, 0.3347, 0.5698], ["N", 0.0, 0.5, 0.5554], ["N", 0.1667, 0.8333, 0.5554], ["N", 0.0, 0.0, 0.5554], ["N", 0.1667, 0.3333, 0.5554], ["N", 0.3333, 0.6667, 0.5554], ["N", 0.3333, 0.1667, 0.5554], ["N", 0.5, 0.5, 0.5554], ["N", 0.6667, 0.8333, 0.5554], ["N", 0.5, 0.0, 0.5554], ["N", 0.6667, 0.3333, 0.5554], ["N", 0.8333, 0.6667, 0.5554], ["N", 0.8333, 0.1667, 0.5554], ["Ga", 0.0, 0.5, 0.5116], ["Ga", 0.1667, 0.8333, 0.5116], ["Ga", 0.0, 0.0, 0.5116], ["Ga", 0.1667, 0.3333, 0.5116], ["Ga", 0.3333, 0.6667, 0.5116], ["Ga", 0.3333, 0.1667, 0.5116], ["Ga", 0.5, 0.5, 0.5116], ["Ga", 0.6667, 0.8333, 0.5116], ["Ga", 0.5, 0.0, 0.5116], ["Ga", 0.6667, 0.3333, 0.5116], ["Ga", 0.8333, 0.6667, 0.5116], ["Ga", 0.8333, 0.1667, 0.5116], ["N", 0.1667, 0.6667, 0.4973], ["N", 0.3333, 1.0, 0.4973], ["N", 0.1667, 0.1667, 0.4973], ["N", 0.3333, 0.5, 0.4973], ["N", 0.5, 0.8333, 0.4973], ["N", 0.5, 0.3333, 0.4973], ["N", 0.6667, 0.6667, 0.4973], ["N", 0.8333, 1.0, 0.4973], ["N", 0.6667, 0.1667, 0.4973], ["N", 0.8333, 0.5, 0.4973], ["N", 0.0, 0.8333, 0.4973], ["N", 1.0, 0.3333, 0.4973], ["Ga", 0.1667, 0.6667, 0.4535], ["Ga", 0.3333, 1.0, 0.4535], ["Ga", 0.1667, 0.1667, 0.4535], ["Ga", 0.3333, 0.5, 0.4535], ["Ga", 0.5, 0.8333, 0.4535], ["Ga", 0.5, 0.3333, 0.4535], ["Ga", 0.6667, 0.6667, 0.4535], ["Ga", 0.8333, 1.0, 0.4535], ["Ga", 0.6667, 0.1667, 0.4535], ["Ga", 0.8333, 0.5, 0.4535], ["Ga", 0.0, 0.8333, 0.4535], ["Ga", 1.0, 0.3333, 0.4535], ["N", 0.0, 0.5, 0.4392], ["N", 0.1667, 0.8333, 0.4392], ["N", 0.0, 0.0, 0.4392], ["N", 0.1667, 0.3333, 0.4392], ["N", 0.3333, 0.6667, 0.4392], ["N", 0.3333, 0.1667, 0.4392], ["N", 0.5, 0.5, 0.4392], ["N", 0.6667, 0.8333, 0.4392], ["N", 0.5, 0.0, 0.4392], ["N", 0.6667, 0.3333, 0.4392], ["N", 0.8333, 0.6667, 0.4392], ["N", 0.8333, 0.1667, 0.4392], ["Ga", 0.0, 0.5, 0.3954], ["Ga", 0.1667, 0.8333, 0.3954], ["Ga", 0.0, 0.0, 0.3954], ["Ga", 0.1667, 0.3333, 0.3954], ["Ga", 0.3333, 0.6667, 0.3954], ["Ga", 0.3333, 0.1667, 0.3954], ["Ga", 0.5, 0.5, 0.3954], ["Ga", 0.6667, 0.8333, 0.3954], ["Ga", 0.5, 0.0, 0.3954], ["Ga", 0.6667, 0.3333, 0.3954], ["Ga", 0.8333, 0.6667, 0.3954], ["Ga", 0.8333, 0.1667, 0.3954], ["N", 0.1667, 0.6667, 0.381], ["N", 0.3333, 1.0, 0.381], ["N", 0.1667, 0.1667, 0.381], ["N", 0.3333, 0.5, 0.381], ["N", 0.5, 0.8333, 0.381], ["N", 0.5, 0.3333, 0.381], ["N", 0.6667, 0.6667, 0.381], ["N", 0.8333, 1.0, 0.381], ["N", 0.6667, 0.1667, 0.381], ["N", 0.8333, 0.5, 0.381], ["N", 0.0, 0.8333, 0.381], ["N", 1.0, 0.3333, 0.381], ["H", 0.3333, 1.0, 0.3582], ["H", 0.1667, 0.1667, 0.3582], ["H", 0.3333, 0.5, 0.3582], ["H", 0.5, 0.8333, 0.3582], ["H", 0.6667, 0.6667, 0.3582], ["H", 0.6667, 0.1667, 0.3582], ["H", 0.8333, 0.5, 0.3582], ["H", 0.0, 0.8333, 0.3582], ["H", 1.0, 0.3333, 0.3582], ["Ga", 0.9976, 0.4968, 0.0012], ["Ga", 0.1641, 0.8294, 0.0015], ["Ga", 0.0018, 0.0005, 0.0003], ["Ga", 0.168, 0.3335, 0.0012], ["Ga", 0.3317, 0.6636, 1.0], ["Ga", 0.3298, 0.1586, 0.9986], ["Ga", 0.4984, 0.4982, 0.9996], ["Ga", 0.6653, 0.8344, 0.0014], ["Ga", 0.5005, 0.9985, 1.0], ["Ga", 0.6649, 0.3326, 0.9987], ["Ga", 0.8286, 0.6637, 0.9995], ["Ga", 0.8349, 0.1679, 0.9985], ["N", 0.1635, 0.6614, 0.0156], ["N", 0.3342, 0.9974, 0.0147], ["N", 0.1685, 0.1652, 0.0141], ["N", 0.3347, 0.4981, 0.0151], ["N", 0.4986, 0.8326, 0.0145], ["N", 0.4972, 0.3293, 0.0128], ["N", 0.6631, 0.6655, 0.0143], ["N", 0.8351, 0.0026, 0.0141], ["N", 0.6689, 0.1688, 0.0135], ["N", 0.8301, 0.4982, 0.0136], ["N", 0.9946, 0.8306, 0.0145], ["N", 0.9994, 0.3315, 0.0144], ["Ga", 0.1665, 0.6659, 0.0585], ["Ga", 0.3339, 1.0, 0.0581], ["Ga", 0.1674, 0.1664, 0.0579], ["Ga", 0.3339, 0.5001, 0.0582], ["Ga", 0.4994, 0.8333, 0.0581], ["Ga", 0.4994, 0.3325, 0.0573], ["Ga", 0.666, 0.6664, 0.058], ["Ga", 0.834, 0.0011, 0.0579], ["Ga", 0.6674, 0.1673, 0.0575], ["Ga", 0.8328, 0.4999, 0.0578], ["Ga", 0.9989, 0.8329, 0.058], ["Ga", 0.9997, 0.3328, 0.0581], ["N", 0.0, 0.5, 0.0724], ["N", 0.1667, 0.8333, 0.0724], ["N", 0.0, 0.0, 0.0724], ["N", 0.1667, 0.3333, 0.0724], ["N", 0.3333, 0.6667, 0.0724], ["N", 0.3333, 0.1667, 0.0724], ["N", 0.5, 0.5, 0.0724], ["N", 0.6667, 0.8333, 0.0724], ["N", 0.5, 0.0, 0.0724], ["N", 0.6667, 0.3333, 0.0724], ["N", 0.8333, 0.6667, 0.0724], ["N", 0.8333, 0.1667, 0.0724], ["Ga", 0.0, 0.5, 0.1162], ["Ga", 0.1667, 0.8333, 0.1162], ["Ga", 0.0, 0.0, 0.1162], ["Ga", 0.1667, 0.3333, 0.1162], ["Ga", 0.3333, 0.6667, 0.1162], ["Ga", 0.3333, 0.1667, 0.1162], ["Ga", 0.5, 0.5, 0.1162], ["Ga", 0.6667, 0.8333, 0.1162], ["Ga", 0.5, 0.0, 0.1162], ["Ga", 0.6667, 0.3333, 0.1162], ["Ga", 0.8333, 0.6667, 0.1162], ["Ga", 0.8333, 0.1667, 0.1162], ["N", 0.1667, 0.6667, 0.1306], ["N", 0.3333, 1.0, 0.1306], ["N", 0.1667, 0.1667, 0.1306], ["N", 0.3333, 0.5, 0.1306], ["N", 0.5, 0.8333, 0.1306], ["N", 0.5, 0.3333, 0.1306], ["N", 0.6667, 0.6667, 0.1306], ["N", 0.8333, 1.0, 0.1306], ["N", 0.6667, 0.1667, 0.1306], ["N", 0.8333, 0.5, 0.1306], ["N", 0.0, 0.8333, 0.1306], ["N", 1.0, 0.3333, 0.1306], ["Ga", 0.1667, 0.6667, 0.1743], ["Ga", 0.3333, 1.0, 0.1743], ["Ga", 0.1667, 0.1667, 0.1743], ["Ga", 0.3333, 0.5, 0.1743], ["Ga", 0.5, 0.8333, 0.1743], ["Ga", 0.5, 0.3333, 0.1743], ["Ga", 0.6667, 0.6667, 0.1743], ["Ga", 0.8333, 1.0, 0.1743], ["Ga", 0.6667, 0.1667, 0.1743], ["Ga", 0.8333, 0.5, 0.1743], ["Ga", 0.0, 0.8333, 0.1743], ["Ga", 1.0, 0.3333, 0.1743], ["N", 0.0, 0.5, 0.1887], ["N", 0.1667, 0.8333, 0.1887], ["N", 0.0, 0.0, 0.1887], ["N", 0.1667, 0.3333, 0.1887], ["N", 0.3333, 0.6667, 0.1887], ["N", 0.3333, 0.1667, 0.1887], ["N", 0.5, 0.5, 0.1887], ["N", 0.6667, 0.8333, 0.1887], ["N", 0.5, 0.0, 0.1887], ["N", 0.6667, 0.3333, 0.1887], ["N", 0.8333, 0.6667, 0.1887], ["N", 0.8333, 0.1667, 0.1887], ["Ga", 0.0, 0.5, 0.2325], ["Ga", 0.1667, 0.8333, 0.2325], ["Ga", 0.0, 0.0, 0.2325], ["Ga", 0.1667, 0.3333, 0.2325], ["Ga", 0.3333, 0.6667, 0.2325], ["Ga", 0.3333, 0.1667, 0.2325], ["Ga", 0.5, 0.5, 0.2325], ["Ga", 0.6667, 0.8333, 0.2325], ["Ga", 0.5, 0.0, 0.2325], ["Ga", 0.6667, 0.3333, 0.2325], ["Ga", 0.8333, 0.6667, 0.2325], ["Ga", 0.8333, 0.1667, 0.2325], ["N", 0.1667, 0.6667, 0.2468], ["N", 0.3333, 1.0, 0.2468], ["N", 0.1667, 0.1667, 0.2468], ["N", 0.3333, 0.5, 0.2468], ["N", 0.5, 0.8333, 0.2468], ["N", 0.5, 0.3333, 0.2468], ["N", 0.6667, 0.6667, 0.2468], ["N", 0.8333, 1.0, 0.2468], ["N", 0.6667, 0.1667, 0.2468], ["N", 0.8333, 0.5, 0.2468], ["N", 0.0, 0.8333, 0.2468], ["N", 1.0, 0.3333, 0.2468], ["H", 0.3333, 1.0, 0.2696], ["H", 0.1667, 0.1667, 0.2696], ["H", 0.3333, 0.5, 0.2696], ["H", 0.5, 0.8333, 0.2696], ["H", 0.6667, 0.6667, 0.2696], ["H", 0.6667, 0.1667, 0.2696], ["H", 0.8333, 0.5, 0.2696], ["H", 0.0, 0.8333, 0.2696], ["H", 1.0, 0.3333, 0.2696], ["Hf", 0.7667, 0.9093, 0.813], ["O", 0.1893, 0.1043, 0.8527], ["O", 0.1498, 0.7622, 0.9029], ["N", 0.4927, 0.4979, 0.6696], ["Hf", 0.9542, 0.4346, 0.8182], ["Hf", 0.8351, 0.5011, 0.6953], ["O", 0.1724, 0.3324, 0.96], ["O", 0.2624, 0.6114, 0.9013], ["Hf", 0.9768, 0.7295, 0.8102], ["N", 0.5072, 0.013, 0.6723], ["N", 0.9573, 0.3102, 0.8997], ["O", 0.9932, 0.7984, 0.8522], ["O", 0.3665, 0.5458, 0.78], ["N", 0.8304, 0.8068, 0.7279], ["Hf", 0.8354, 0.8353, 0.9368], ["O", 0.5294, 0.8564, 0.9009], ["O", 0.8304, 0.6719, 0.6714], ["O", 0.3676, 0.3816, 0.7302], ["N", 0.2399, 0.23, 0.7861], ["Hf", 0.6713, 0.9942, 0.9299], ["O", 0.8107, 0.4996, 0.9069], ["O", 0.9838, 0.4864, 0.9584], ["O", 0.0265, 0.6789, 0.7171], ["O", 0.1436, 0.0989, 0.9056], ["O", 0.8713, 0.3943, 0.7281], ["O", 0.6204, 0.7866, 0.7745], ["N", 0.1609, 0.0008, 0.7251], ["Hf", 0.9688, 0.1503, 0.6922], ["N", 0.7036, 0.3437, 0.6709], ["Hf", 0.8732, 0.2073, 0.7606], ["Hf", 0.1716, 0.9447, 0.928], ["O", 0.0595, 0.5603, 0.8565], ["O", 0.3359, 0.6836, 0.6666], ["N", 0.3149, 0.6449, 0.9588], ["Hf", 0.3183, 0.2811, 0.8789], ["O", 0.8246, 0.7698, 0.7993], ["O", 0.831, 0.173, 0.6668], ["Hf", 0.0358, 0.1913, 0.9276], ["O", 0.7479, 0.2791, 0.8471], ["N", 0.2051, 0.3429, 0.904], ["O", 0.0827, 0.6318, 0.7974], ["O", 0.6584, 0.3364, 0.9555], ["O", 0.3411, 0.8428, 0.7188], ["Hf", 0.1942, 0.6778, 0.6939], ["Hf", 0.3327, 0.498, 0.9337], ["Hf", 0.7312, 0.6531, 0.7619], ["O", 0.6707, 0.1645, 0.9095], ["N", 0.0543, 0.2057, 0.7351], ["Hf", 0.6448, 0.3252, 0.8153], ["O", 0.529, 0.7242, 0.7179], ["O", 0.5531, 0.6108, 0.8336], ["O", 0.8237, 0.5222, 0.8233], ["N", 0.8497, 0.0144, 0.9068], ["O", 0.014, 0.5385, 0.6693], ["O", 0.6955, 0.6984, 0.9081], ["Hf", 0.5685, 0.708, 0.872], ["O", 0.1204, 0.939, 0.7948], ["Hf", 0.2035, 0.3722, 0.7583], ["Hf", 0.0009, 0.8502, 0.7015], ["Hf", 0.3386, 0.0178, 0.7029], ["N", 0.7678, 0.091, 0.7228], ["Hf", 0.1385, 0.4392, 0.8729], ["O", 0.3205, 0.9294, 0.8462], ["O", 0.9834, 0.9909, 0.6716], ["O", 0.7744, 0.2929, 0.7887], ["O", 0.2105, 0.5754, 0.7335], ["O", 0.469, 0.5169, 0.8971], ["O", 0.3961, 0.8434, 0.7809], ["O", 0.759, 0.8272, 0.8572], ["N", 0.1508, 0.8116, 0.9607], ["Hf", 0.4209, 0.719, 0.7547], ["Hf", 0.3294, 0.3311, 0.6878], ["O", 0.9203, 0.0611, 0.8428], ["Hf", 0.9785, 0.9595, 0.8713], ["Hf", 0.6439, 0.6631, 0.6922], ["Hf", 0.4961, 0.1579, 0.9325], ["O", 0.6867, 0.8639, 0.9601], ["O", 0.0094, 0.0042, 0.9582], ["Hf", 0.2854, 0.1029, 0.8156], ["O", 0.5797, 0.441, 0.7832], ["N", 0.8859, 0.0436, 0.7797], ["Hf", 0.6699, 0.168, 0.6949], ["O", 0.9755, 0.8377, 0.9088], ["O", 0.3274, 0.1218, 0.9572], ["Zn", 0.5135, 0.8465, 0.6848], ["O", 0.488, 0.3039, 0.906], ["O", 0.6665, 0.8217, 0.6665], ["N", 0.043, 0.3946, 0.7777], ["O", 0.4512, 0.3032, 0.8369], ["Hf", 0.4643, 0.9322, 0.819], ["O", 0.4909, 0.4899, 0.9573], ["O", 0.4794, 0.1211, 0.8054], ["Hf", 0.0251, 0.5521, 0.7545], ["Hf", 0.6341, 0.5061, 0.9242], ["Zn", 0.5218, 0.3432, 0.742], ["Hf", 0.4173, 0.4479, 0.8129], ["Hf", 0.8282, 0.164, 0.8635], ["O", 0.1766, 0.8474, 0.6722], ["Hf", 0.8373, 0.3484, 0.9276], ["O", 0.5348, 0.0231, 0.959], ["O", 0.5101, 0.1777, 0.7225], ["O", 0.2813, 0.4059, 0.8479], ["Zn", 0.9621, 0.6435, 0.8799], ["O", 0.6774, 0.5237, 0.7226], ["O", 0.4308, 0.7666, 0.8489], ["Hf", 0.0756, 0.0556, 0.7625], ["O", 0.8469, 0.182, 0.956], ["O", 0.3619, 0.9974, 0.907], ["N", 0.1465, 0.3061, 0.6718], ["O", 0.3353, 0.1629, 0.6706], ["Hf", 0.1548, 0.6533, 0.9403], ["O", 0.6654, 0.0091, 0.8306], ["O", 0.7884, 0.6545, 0.9586], ["Hf", 0.339, 0.8231, 0.8821], ["O", 0.8904, 0.6247, 0.767], ["O", 0.9987, 0.3079, 0.8411], ["Zn", 0.7555, 0.9267, 0.7418]]}, "definitions": "The barrier for holes is the channel's valence edge less the insulator's, and that for electrons is the insulator's conduction edge less the channel's. By our own rule, the glass's valence edge passes over one filled level for every 20 anions, which in oxides usually puts it 0.2 to 0.7 eV under the highest, and with nitrogen can put it further. Its conduction edge passes over up to as many empty levels that are spread over fewer than ten atoms.", "run_times": ["r²SCAN and HSE06 on the channel's crystal (4 atoms): 11 s on 16 vCPUs (Intel Xeon).", "melt, quench and vibrations of the glass with PET-MAD, 6 runs (109 atoms): 1,835 to 1,954 s each on 4 vCPUs (AMD EPYC).", "r²SCAN relaxation of the glass in the DFT code, 6 runs (109 atoms): 480 to 856 s each on 16 vCPUs (Intel Xeon).", "levels of the glass in the DFT code, once with HSE06 and twice with dielectric-dependent PBE0, 6 runs (109 atoms): 718 to 1,868 s each on 16 vCPUs (Intel Xeon).", "melt and quench of the insulator on the channel with PET-MAD, 10 runs (285 atoms): 658 to 2,030 s each on 16 vCPUs (AMD EPYC, Intel Xeon).", "r²SCAN relaxation of the stack in the DFT code, 10 runs (375 atoms): 601 to 1,968 s each on 16 vCPUs (Intel Xeon)."]}